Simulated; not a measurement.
{"formula": "ZnAsF5", "space_group": "C2/c", "property": "point defect", "of": {"defect": "interstitial F"}, "method": {"name": "HSE06 supercell at one k-point, with the atoms held where r²SCAN left them after a search in PBEsol, and corrected for its size", "program": "VASP 6.6.1, with our DFT code for the band gap and the permittivities, and pydefect 0.10.1 for the correction"}, "notes": ["Charges from +1 to −1 were calculated, in a supercell of 70 atoms whose images lie 9.5 Å apart. There, at one mean-value k-point, away from Γ, VASP relaxed ten defect structures with PBEsol, and then, with r²SCAN, the best at each charge that the defect held. A relaxation stops, often at its first step in the second functional, once it is predicted to gain under 4 meV more in the first or 8 meV in the second, and that gain is counted. One that runs out of steps may have up to 50 meV left. The size correction (after Kumagai and Oba) uses a static permittivity of 8 to 22 by axis.", "Only its likeliest places were calculated, so a lower one may have been missed. Only the nearest neighbours are listed, so longer bonds may be left out.", "The remaining notes are on the crystal's structure and ground state.", "The gap of a halide in r²SCAN is typically 25 to 35% too narrow, by our tests."], "caution": "Some of these results are doubtful; see the notes after them.", "structure": {"cell": {"a": 7.144, "b": 7.391, "c": 7.218, "beta": 102.6}, "sites": [["Zn", "4a", 0, 0, 0], ["As", "4e", 0, 0.441, 0.25], ["F", "4e", 0, 0.9152, 0.25], ["F", "8f", 0.1027, 0.2704, 0.1307], ["F", "8f", 0.2216, 0.4242, 0.4632]], "relaxed_in": "r²SCAN", "starting_structure": "a calculated one from the Alexandria database"}, "values": {"host_band_gap_eV": 6.53, "stable_charges": [1, -1], "transition_levels": [{"charges": "+1/-1", "above_valence_band_eV": 3.08, "below_conduction_band_eV": 3.46}]}, "ground_state": {"method": "r²SCAN", "program": "our DFT code", "energy_above_hull_meV_per_atom": 96, "magnetic_order": "none"}, "notes_on_the_results": {"notes": ["VASP then ran HSE06 on four of the defect's structures and on the perfect cell, with the atoms held. Those are the states that were stable in r²SCAN or might become so, and the hybrid hasn't tested any other charge. The valence-band top is the perfect cell's highest level, moved by r²SCAN's step from its k-point to the true top, and the gap of 6.5 eV is HSE06's by our DFT code.", "As the Fermi level rises through the gap, the defect's charge goes from +1 to −1. (+1/−1) lies 3.08 eV above the valence-band top and 3.46 eV below the conduction-band bottom. It takes more than one electron at once (negative U), and there the charge 0 lies 0.90 eV higher.", "Counting from the valence-band top, the study from r²SCAN's energies, in the same gap, has (+1/−1) at 2.97 eV.", "At a charge of −1, it has 1 As at 1.81 Å, and one F atom has moved 1.0 Å away from it. At a charge of +1, it has 1 As at 1.70 Å, and one F atom has moved 1.2 Å towards it.", "At a charge of +1 at least one starting structure didn't settle, or rearranged the whole cell, and is left out.", "HSE06 often makes so wide a gap too narrow, by a few tenths of an eV or, in the widest, by over 2 eV, so levels may lie further from one edge or both than is given, and one just inside the true gap may be missed.", "The remaining notes are on the crystal's structure and ground state.", "The crystal's relaxation moved far from the starting structure."], "on_the_method": {"known_error": "This sort of defect wasn't checked systematically, but donors' levels deeper than 0.1 eV were 0.3 eV from measured ones on average, and anion vacancies' 0.5 eV."}}, "run_times": {"this_property": ["Our DFT code, r²SCAN single point (14 atoms, 50 k-points): 13 s on 4 vCPUs (Intel Xeon).", "Our DFT code, r²SCAN single point (14 atoms, 240 k-points): 5 s on 16 vCPUs (AMD EPYC).", "Our DFT code, HSE06 single point with band energies (14 atoms, 45 k-points, bands at 6 k-points): 44 s on 16 vCPUs (AMD EPYC).", "Our DFT code, r²SCAN single point with band energies (14 atoms, 96 k-points, bands at 4 k-points): 29 s on 4 vCPUs (Intel Xeon).", "Our DFT code, r²SCAN DFPT Γ-point phonons, permittivity and Born charges with their ground state (14 atoms, 50 k-points, further k-points of its own for the field's response): 20 s on 16 vCPUs (AMD EPYC).", "pydefect, finite-size charge corrections, 19 runs: 2 to 3 s each on 4 vCPUs (AMD EPYC), summing to 42 s.", "Its runs, timed or not, include those on the perfect crystal, and the semilocal search for the defect's structures."]}}